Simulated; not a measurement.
{"formula": "Cs2BeF4", "space_group": "Pnma", "property": "Seebeck coefficient against doping and temperature", "of": {"carriers": "electrons"}, "method": {"name": "Boltzmann equation at a constant relaxation time, on r²SCAN's bands with spin–orbit coupling", "program": "The DFT code and BoltzTraP2 26.3.1", "known_error": "In our only tests with gaps over 1 eV in r²SCAN, on three oxides and TiCoSb, whose gaps reach 2.2 eV, it fell short of all 14 measured coefficients, typically by a third. Our checks add no k-points between the lines that a note describes, so a value can occasionally be off by several times what they show, above all where many bands cross near an edge, as in a supercell."}, "notes": ["Each mass is that of one parabolic band with as many electrons and the same conductivity or Seebeck coefficient.", "The values without an axis are for grains of all orientations side by side.", "While one sign of carrier conducts, the coefficient depends on how the relaxation time changes with energy, and not on its length. The second set of values has scattering in proportion to the density of states, which in doped crystals missed measurements by more, nearly always falling short, and sometimes had the wrong sign.", "The highest power factor is sought among the dopings of 10¹⁷ to 10²¹ per cm³ that give the coefficient the carriers' own sign, and leave the Fermi level within 0.5 eV of the gap.", "Doping only moves the Fermi level in the static crystal's bands, which is crude at 10²¹ per cm³. Phonon drag and polarons are left out, and whether the crystal can be so doped or so heated isn't calculated.", "The remaining notes are on the crystal's structure and ground state.", "The gap of a halide in r²SCAN is typically 25 to 35% too narrow, by our tests."], "caution": "The crystal's structure or ground state is in some doubt; see the notes after the results.", "structure": {"cell": {"a": 8.155, "b": 6.129, "c": 10.698}, "sites": [["Cs", "4c", 0.0149, 0.25, 0.1878], ["Cs", "4c", 0.3369, 0.25, 0.905], ["Be", "4c", 0.256, 0.25, 0.5838], ["F", "4c", 0.1947, 0.25, 0.4454], ["F", "4c", 0.4458, 0.25, 0.5918], ["F", "8d", 0.1872, 0.0425, 0.6494]], "relaxed_in": "r²SCAN", "starting_structure": "a calculated one from the Materials Project"}, "values": {"net_doping_per_cm3": [1e+18, 1e+19, 1e+20, 1e+21], "seebeck_coefficient_microvolt_per_K": {"300 K": [-393, -203, -63, null], "600 K": [-483, -288, -116, null], "900 K": [-537, -340, -157, null]}, "seebeck_coefficient_with_scattering_by_density_of_states_microvolt_per_K": {"300 K": [-348, -163, -40, null], "600 K": [-436, -242, -79, null], "900 K": [-486, -290, -112, null]}, "seebeck_coefficient_by_axis_microvolt_per_K": {"a": {"300 K": [-393, -203, -63, null], "600 K": [-483, -287, -115, null], "900 K": [-535, -339, -156, null]}, "b": {"300 K": [-393, -204, -63, null], "600 K": [-484, -288, -117, null], "900 K": [-537, -340, -158, null]}, "c": {"300 K": [null, null, -64, null], "600 K": [-484, -288, -117, null], "900 K": [-537, -341, -158, null]}}, "conductivity_over_relaxation_time_1e18_per_ohm_m_s": {"300 K": [0.06, 0.6, 5.7, null], "600 K": [0.058, 0.58, 5.6, null], "900 K": [0.056, 0.56, 5.4, null]}, "conductivity_over_relaxation_time_by_axis_1e18_per_ohm_m_s": {"a": {"300 K": [0.057, 0.57, 5.4, null], "600 K": [0.055, 0.55, 5.3, null], "900 K": [0.053, 0.53, 5.1, null]}, "b": {"300 K": [0.062, 0.62, 5.9, null], "600 K": [0.06, 0.6, 5.8, null], "900 K": [0.058, 0.58, 5.6, null]}, "c": {"300 K": [null, null, 5.8, null], "600 K": [0.06, 0.59, 5.7, null], "900 K": [0.058, 0.57, 5.6, null]}}, "fermi_level_above_the_conduction_band_bottom_eV": {"300 K": [-0.05, 0.02, 0.16, null], "600 K": [-0.16, -0.03, 0.15, null], "900 K": [-0.29, -0.11, 0.12, null]}, "conductivity_mass_in_electron_masses": {"300 K": [0.47, 0.47, 0.49, null], "600 K": [0.48, 0.48, 0.51, null], "900 K": [0.5, 0.5, 0.52, null]}, "seebeck_mass_in_electron_masses": {"300 K": [0.46, 0.46, 0.47, null], "600 K": [0.46, 0.46, 0.47, null], "900 K": [0.47, 0.47, 0.47, null]}, "highest_power_factor_over_relaxation_time_1e10_W_per_m_K2_s": {"300 K": 2.8, "600 K": 7.7, "900 K": 14}, "doping_at_that_power_factor_per_cm3": {"300 K": 3e+19, "600 K": 7e+19, "900 K": 1e+20}, "seebeck_coefficient_at_that_power_factor_microvolt_per_K": {"300 K": -134, "600 K": -136, "900 K": -139}, "gap_of_these_bands_eV": 7.86}, "ground_state": {"method": "r²SCAN", "program": "dft", "energy_above_hull_meV_per_atom": 0, "magnetic_order": "none"}, "notes_on_the_results": {"notes": ["The bands have a gap of 7.86 eV, against a gap of 7.86 eV without spin–orbit coupling.", "Within 0.3 eV of their bottom, the conduction bands have minima at Γ (one valley).", "The sums count the calculated bands' states within 1.2 eV of the band edges, with BoltzTraP2's limit on the Fermi function's argument (fd._FD_XMAX) set to 60. For the second set, our script finds the mean squared velocity at each energy in bins of 0.005 meV, on up to eight randomly shifted k-meshes.", "BoltzTraP2 interpolated the bands from 191 k-points that symmetry leaves distinct, and misses further points near the edges by about 1 meV. The crystal's lattice planes lie up to 10.7 Å apart, so each k-point near a band edge was put on a line of 12 across the zone, at right angles to those planes. As a check, the sums were repeated with lines of half as many, and with a Fourier series that is smoother from one line to the next, each time with other random shifts. That changes the given tables of Seebeck coefficients and conductivities by 5% or less, with a coefficient's size taken as at least 86 μV/K and at most 500. Any that it changes by over 5%, or doesn't give, is null, as is an axis's coefficient wherever its conductivity is. So is any mass or power factor that rests on one, or itself changes by over 10%, or whose best doping isn't settled.", "A Seebeck coefficient is also null where the Fermi level would lie over 0.5 eV beyond the gap, which wasn't calculated.", "The remaining notes are on the crystal's structure and ground state.", "Learned potentials relaxed some other structures of this formula and put them higher, and DFT didn't calculate them, so one may still be lower."]}, "run_times": {"this_property": ["r²SCAN+SOC single point with band energies, 3 runs (28 atoms, 24 k-points): from 48 s (bands at 20 k-points) to 2.3 min (bands at 63 k-points) on 16 vCPUs (Intel Xeon), summing to 4.1 min.", "r²SCAN+SOC single point with band energies (28 atoms, 24 k-points, bands at 123 k-points): 2.4 min on 16 vCPUs (Intel Xeon).", "BoltzTraP2, band interpolation and Boltzmann transport, 3 runs (28 atoms, 37 bands): from 36 s to 49 s (both of those: 191 irreducible k-points) on 4 vCPUs (AMD EPYC), summing to 2.2 min.", "BoltzTraP2, band interpolation and search for valleys (28 atoms, 37 bands, 74 irreducible k-points): 3 s on 4 vCPUs (Intel Xeon).", "Together these used 1.9 vCPU-hours."]}}